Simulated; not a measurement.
{"formula": "InGaSn2S5", "space_group": "Cmc2_1", "property": "one free layer's structure and bands, and the energy to peel it off the crystal", "method": {"name": "r²SCAN+rVV10, with HSE06 for the gap that is marked so", "program": "dft", "known_error": "In our tests its exfoliation energies lay within the wide scatter of measurements for three crystals and 35% under the one measurement for a fourth, the gaps of 11 monolayers were on average a fifth narrower than tunnelling spectra give on a substrate (which itself narrows them), and the ionisation energies of three dichalcogenides were within 0.15 eV of the usual values on a substrate, so that with the narrow gaps their affinities came out 0.4 to 0.6 eV too large, while wide-gap BN's ionisation energy was 1.5 eV too small. Those tests were all without HSE06."}, "notes": ["X lies along the layer's a, and Y along its b.", "The layer's other figures leave out spin–orbit coupling.", "The layer was relaxed with about 14 Å of vacuum between its images, keeping its symmetry, and wasn't tested for distortions or unstable vibrations. Its cell is converged to about 0.3% by its stress, with any steps made between relaxations in fixed cells.", "The space group and the ground state are the bulk crystal's, as are the sizes of the errors in the later notes, though their warnings about the method hold for the layer too."], "caution": "Some of these results are doubtful; see the notes after them.", "structure": {"free_layer": {"layer_group_in_its_standard_setting": "pm2_1b", "cell": {"a": 3.686, "b": 12.531, "gamma": 90.0}, "columns": ["element", "x", "y", "height_Å"], "atoms": [["In", 0.0, 0.0021, -3.619], ["In", 0.0, 0.5021, 3.619], ["Ga", 0.5, 0.8645, -1.425], ["Ga", 0.5, 0.3645, 1.425], ["Sn", 0.5, 0.2096, -5.612], ["Sn", 0.0, 0.2822, -1.404], ["Sn", 0.0, 0.7822, 1.404], ["Sn", 0.5, 0.7096, 5.612], ["S", 0.0, 0.0707, -6.032], ["S", 0.5, 0.8603, -3.695], ["S", 0.5, 0.1526, -3.098], ["S", 0.0, 0.9646, -0.812], ["S", 0.5, 0.7104, -0.238], ["S", 0.5, 0.2104, 0.238], ["S", 0.0, 0.4646, 0.812], ["S", 0.5, 0.6526, 3.098], ["S", 0.5, 0.3603, 3.695], ["S", 0.0, 0.5707, 6.032]], "relaxed_in": "r²SCAN+rVV10"}, "bulk_crystal": {"cell": {"a": 3.765, "b": 17.27, "c": 12.643}, "sites": [["In", "4a", 0, 0.1982, 0], ["Ga", "4a", 0, 0.4501, 0.4009], ["Sn", "4a", 0, 0.127, 0.2977], ["Sn", "4a", 0, 0.1377, 0.6431], ["S", "4a", 0, 0.0384, 0.0069], ["S", "4a", 0, 0.2939, 0.646], ["S", "4a", 0, 0.3201, 0.3589], ["S", "4a", 0, 0.3484, 0.997], ["S", "4a", 0, 0.479, 0.7529]], "relaxed_in": "r²SCAN+rVV10", "starting_structure": "a calculated one from the Alexandria database"}}, "values": {"exfoliation_energy_meV_per_Å2": 43.2, "exfoliation_energy_meV_per_atom": 114, "exfoliation_energy_without_relaxing_the_layer_meV_per_Å2": 56.9, "layer_band_gap_eV": 1.9, "layer_gap_is_direct": false, "layer_least_direct_gap_eV": 2.25, "layer_valence_top_at": "a point 0.3 of the way from Γ to X", "layer_conduction_bottom_at": "X", "layer_band_gap_hse06_eV": 2.34, "layer_band_gap_with_spin_orbit_eV": 1.89, "layer_ionisation_energy_eV": 6.05, "layer_electron_affinity_eV": 4.14, "layer_magnetic_order": "none", "layer_thickness_between_outermost_nuclei_Å": 12.06, "layer_strain_when_freed_percent": {"least": -2.1, "greatest": -0.9}, "layer_spacing_in_the_crystal_Å": 8.64, "shortest_contact_between_layers_Å": 3.17}, "ground_state": {"method": "r²SCAN+rVV10", "program": "dft", "energy_above_hull_meV_per_atom": 18, "magnetic_order": "none"}, "notes_on_the_results": {"notes": ["The layer changes its shape when it's freed, with atoms moving by up to 1.0 Å.", "Where the edges lie is less sure than the gap, since other valleys may come close.", "In HSE06, by the DFT code, at the same positions and without spin–orbit coupling, the layer's gap is 2.34 eV, indirect by 0.39 eV. The crystal's gap in HSE06 is 1.24 eV.", "In the DFT code's r²SCAN+rVV10, the layer's gap is 1.89 eV with spin–orbit coupling and 1.90 eV without.", "The shortest contact between the crystal's layers is Sn–S, which may be partly a chemical bond, unlike those in the van der Waals crystals of our tests.", "The longer bonds between the layers would make the crystal count as three-dimensional if all were about 0.1 Å shorter, so calling it layered says little about how firmly the layers hold.", "The remaining notes are on the crystal's structure and ground state.", "At its size, the gap in r²SCAN+rVV10 is typically 20 to 40% too narrow, by our tests, and can be under half the real one."]}, "run_times": {"this_property": ["r²SCAN+rVV10 single point, 4 runs (18 atoms): from 21 s to 33 s (both of those: 120 k-points) on 16 vCPUs (AMD EPYC), summing to 1.8 min.", "r²SCAN+rVV10 single point, 2 runs (18 atoms, cell with vacuum): 32 s (8 k-points) and 50 s (12 k-points) on 4 vCPUs (AMD EPYC).", "r²SCAN+rVV10 relaxation in a fixed cell, 6 runs (18 atoms, 24 k-points, cell with vacuum): from 28 s (5 steps) to 81 s (16 steps) on 16 vCPUs (AMD EPYC), summing to 4.5 min.", "r²SCAN+rVV10 single point with band energies, 6 runs (18 atoms, cell with vacuum): from 29 s (10 k-points, bands at 26 k-points) to 93 s (12 k-points, bands at 17 k-points) on 16 vCPUs (AMD EPYC), summing to 4.9 min.", "HSE06 single point with band energies, 2 runs (18 atoms, bands at 4 k-points): 40 s (6 k-points, cell with vacuum) and 95 s (81 k-points) on 32 vCPUs (AMD EPYC).", "r²SCAN+rVV10+SOC single point with band energies (18 atoms, 8 k-points, bands at 15 k-points, cell with vacuum): 52 s on 16 vCPUs (AMD EPYC).", "Together these used 4.5 vCPU-hours."]}}